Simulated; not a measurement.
{"formula": "Sn2O3", "space_group": "R-3", "property": "spin–orbit splittings at the band edges", "method": {"name": "r²SCAN with spin–orbit coupling", "program": "dft", "known_error": "In our tests on 11 semiconductors with no atom heavier than tellurium, r²SCAN's split-off energies were typically 5% under the measured ones (in Carrier and Wei, arXiv:cond-mat/0403409), while its gaps are usually too narrow, and its spin splittings have had only one test against measurement (Sakano et al., arXiv:1205.3005)."}, "notes": ["The bands, and so the gap, were made self-consistent with spin–orbit coupling, with no atom moved.", "The crystal has an inversion, which with time reversal keeps every level twofold, so no band's spins are split.", "Coordinates of k are in the reciprocal axes of the conventional cell.", "The remaining notes are on the crystal's structure and ground state.", "The gap in r²SCAN+rVV10 is typically 20 to 30% too narrow, by our tests."], "caution": "The crystal's structure or ground state is in some doubt; see the notes after the results.", "structure": {"cell": {"a": 5.314, "c": 20.602}, "sites": [["Sn", "6c", 0, 0, 0.1072], ["Sn", "6c", 0, 0, 0.3331], ["O", "18f", 0.0009, 0.3472, 0.0541]], "relaxed_in": "r²SCAN+rVV10", "starting_structure": "a calculated one from the Open Quantum Materials Database"}, "values": {"r²SCAN_gap_without_the_coupling_eV": 2.73, "r²SCAN_gap_with_the_coupling_eV": 2.72, "valence_top_at": "Γ", "conduction_bottom_at": "near k = (0.33, 0.26, 0.32)", "valence_spin_splitting_meV": 0, "valence_spin_splitting_coefficient_α_eV_Å": 0, "conduction_spin_splitting_meV": 0, "conduction_spin_splitting_coefficient_α_eV_Å": 0}, "ground_state": {"method": "r²SCAN+rVV10", "program": "dft", "energy_above_hull_meV_per_atom": 85, "magnetic_order": "none"}, "notes_on_the_results": {"notes": ["Without the coupling, neither edge is a threefold level that lies clear of the other bands, so no split-off energy is given.", "The remaining notes are on the crystal's structure and ground state.", "Only estimates put some other structures of this formula higher, so one may still be lower. They rest partly on a stored DFT result in the DFT code's r²SCAN, shifted by a fit to the scale of the DFT code's r²SCAN+rVV10, and partly on a structure that a learned potential relaxed, and DFT didn't."]}, "run_times": {"this_property": ["r²SCAN single point, 2 runs (10 atoms): 5 s (81 k-points) and 8 s (245 k-points) on 4 vCPUs (Intel Xeon).", "r²SCAN single point with band energies, 3 runs (10 atoms, 81 k-points): from 7 s (bands at 33 k-points) to 9 s (bands at 69 k-points) on 4 vCPUs (AMD EPYC), summing to 23 s.", "r²SCAN+SOC single point with band energies (10 atoms, 81 k-points, with a search for the band edges over many further k-points): 8 s on 16 vCPUs (AMD EPYC).", "Together these used 4.5 vCPU-minutes."]}}